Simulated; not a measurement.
{"formula": "CaHfO3", "space_group": "R-3c", "property": "relaxed structure and formation energy", "method": {"name": "r²SCAN", "program": "dft", "known_error": "On oxides and halides in our tests, it missed measured formation enthalpies by 0.07 eV per atom and volumes by 1% on average. Its competing phases and elements may have used any of our builds. Put on one zero, their energies agreed within 0.13 meV per atom in nine of ten, but about one magnetic run in fifty ended in another state."}, "notes": ["The values with spin–orbit coupling rest on a further run, with no atom moved. All the others leave it out.", "The hull is built from a list of measured and predicted phases of these elements, in the same method. Most of those were relaxed by a learned potential and then loosely by DFT, which in a few left the potential's cell as it was.", "In our tests the cohesive energies of 22 transition metals missed by 0.4 eV per atom on average, and a compound carries its elements' errors in proportion.", "The formation energy is relative to fcc Ca, hcp Hf and O₂ molecules.", "The gap in r²SCAN is typically 20 to 30% too narrow, by our tests."], "caution": "Some of these results are doubtful; see the notes after them.", "structure": {"cell": {"a": 5.673, "c": 13.911}, "sites": [["Ca", "6a", 0, 0, 0.25], ["Hf", "6b", 0, 0, 0], ["O", "18e", 0.4065, 0, 0.25]], "relaxed_in": "r²SCAN", "before_relaxation": {"source": "a calculated one from the Open Quantum Materials Database", "space_group": "R-3c", "cell": {"a": 5.664, "c": 13.843}, "sites": [["Ca", "6a", 0, 0, 0.25], ["Hf", "6b", 0, 0, 0], ["O", "18e", 0.4056, 0, 0.25]]}}, "values": {"formation_energy_eV_per_atom": -3.622, "energy_above_hull_meV_per_atom": 32, "cohesive_energy_eV_per_atom": 7.02, "band_gap_eV": 4.81, "gap_is_direct": true, "least_direct_gap_eV": 4.81, "density_g_per_cm3": 6.85, "volume_Å3_per_atom": 12.92, "magnetic_order": "none", "formation_energy_with_spin_orbit_eV_per_atom": -3.62, "band_gap_with_spin_orbit_eV": 4.77, "least_direct_gap_with_spin_orbit_eV": 4.77, "dimensions_of_bonding": 3, "is_polar": false, "nearest_neighbours_Å": {"Hf–O": 2.08, "Ca–O": 2.31}, "neighbours": {"Ca": "9 O (3 at 2.31 and 6 at 2.89 Å) [3 more O at 3.37 Å]", "Hf": "6 O at 2.08 Å [HfO₆ octahedron]", "O": "2 Hf at 2.08 Å (150° apart) and 3 Ca (1 at 2.31 and 2 at 2.89 Å)"}, "shortest_distances_of_other_pairs_Å": {"Ca–Hf": 3.47}, "lowest_mixture_of_other_formulas": [{"formula": "Ca2HfO4", "space_group": "Pbam", "share_of_atoms": 0.583, "formation_energy_eV_per_atom": -3.527, "structure_is_from": "the Materials Project"}, {"formula": "Ca2Hf7O16", "space_group": "R-3", "share_of_atoms": 0.417, "formation_energy_eV_per_atom": -3.739, "structure_is_from": "the Materials Project"}], "energy_above_that_mixture_meV_per_atom": -6}, "measured": ["Measured on CaHfO3 (Pnma): formation enthalpy -425.1 kcal/mol, or -3.687 eV/atom (298 K).", "Measured on CaHfO3 (Pnma): formation enthalpy -425.1 kcal/mol (298 K).", "Measured on CaHfO3 (Pnma): formation enthalpy -433 kcal/mol, or -3.755 eV/atom (298 K)."], "notes_on_the_results": {"notes": ["A learned potential took the relaxation's first steps, and DFT finished it. Its relaxation looked for no distortion of lower symmetry, except any that an order of spins or orbitals brings. A separate calculation of its harmonic phonons, in the same method, gave an imaginary mode. That may mean that the crystal would distort at 0 K. These values are for the structure as given.", "Through its 9 O, Ca shares faces with 2 Hf, edges with 6 Ca and 6 Hf, and corners with 6 Ca. Through its 6 O, Hf shares faces with 2 Ca, edges with 6 Ca, and corners with 6 Hf (Hf–O–Hf 150°).", "The crystal lies 32 meV per atom above another structure of this formula, one from the Materials Project in space group Pnma. That structure has a formation energy of −3.654 eV per atom and 12.7 Å³ per atom, and is listed with 20 atoms in its primitive cell. On its own mesh of k-points, that structure's gap is 5.0 eV in r²SCAN.", "No moments survive from a start with parallel spins.", "The band gap is direct, at Γ."]}, "run_times": {"relaxation_and_ground_state": ["The learned potential PET-MAD, first guess at the structure, which DFT may not use (10 atoms): 15 s on 4 vCPUs (Intel Xeon).", "r²SCAN single point, 3 runs (10 atoms): from 6 s (4×4×4 k-mesh) to 9 s (7×7×7 k-mesh) on 4 vCPUs (AMD EPYC), summing to 22 s.", "r²SCAN relaxation (10 atoms, 4×4×4 k-mesh, 5 steps): 8 s on 4 vCPUs (AMD EPYC).", "r²SCAN single point with band energies, 2 runs (10 atoms, 4×4×4 k-mesh): 6 s (bands at 3 k-points) and 10 s (bands at 60 k-points) on 4 vCPUs (AMD EPYC).", "r²SCAN+SOC single point with band energies (10 atoms, 4×4×4 k-mesh, bands at 8 k-points): 13 s on 4 vCPUs (AMD EPYC).", "Together these used 4.9 vCPU-minutes."]}}